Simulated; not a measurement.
{"formula": "EuWO4", "space_group": "I4_1/a", "property": "the electronic permittivity and Born charges in a chosen functional, on the same structure", "method": {"name": "the electrons' response, starting from the crystal as relaxed in r²SCAN", "program": "our DFT code", "settings": {"functional": "pbesol"}, "as_run": ["Our DFT code calculated the response to a field by perturbation theory in PBEsol, on the structure from r²SCAN, in its magnetic order."], "in_general": "Perturbation theory in the chosen functional, with no U, gives the electrons' response to a uniform field, with local fields and exchange and correlation. The structure and magnetic order stay the ground state's, so a difference between functionals is the electrons' alone. Against about 20 crystals' measurements, the mean permittivity in PBEsol was typically 10% high, in r²SCAN 4% high and in HSE06 2% off, more at narrow gaps. Our DFT code, or in a repeat VASP, gives the permittivity and the Born charges, and our own scripts impose the crystal's symmetry and the charges' sum rule, and take square roots for the indices."}, "values": {"electronic_permittivity_in_PBEsol": null, "refractive_index_in_PBEsol": null, "birefringence_in_PBEsol": null}, "structure": {"origin_choice": 2, "cell": {"a": 5.38, "c": 11.737}, "sites": [["Eu", "4a", 0, 0.25, 0.125], ["W", "4b", 0, 0.25, 0.625], ["O", "16f", 0.147, 0.0119, 0.7085]], "relaxed_in": "r²SCAN", "starting_structure": "a calculated one from the Open Quantum Materials Database"}, "notes_on_the_results": {"notes": ["Our DFT code calculated the response to a field by perturbation theory in PBEsol, on the structure from r²SCAN, in its magnetic order.", "This tool's values are printed only as calculated, and are too unsure to count as results. In PBEsol the least direct gap is under 0.3 eV, which is the limit that we set for relying on the response to a field.", "Electronic permittivity ε∞, with the ions held: 13.19 in the plane of a and b and 10.67 along c, with a mean of 12.35. Well below the gap and above the vibrations, the mean gives a refractive index of 3.514, and the birefringence is 0.365, with the lower index for a field along c.", "Born charges in e, as means over directions: Eu +2.51, W +4.58, O −1.77 (principal values −3.30, −1.06 and −0.96)."]}, "run_times": {"this_calculation": ["Our DFT code, PBEsol single point (12 atoms, 245 k-points, spin-polarised): 34 s on 4 vCPUs (Intel Xeon).", "Our DFT code, PBEsol DFPT permittivity and Born charges with their ground state (12 atoms, 245 k-points, 384-point k-mesh for the field's response in a reduced basis, spin-polarised): 3.0 min on 16 vCPUs (AMD EPYC).", "Together these used 50 vCPU-minutes."]}}